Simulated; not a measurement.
{"formula": "Zr2Fe2Rh2GaAl", "space_group": "P-4m2", "property": "magnetocrystalline anisotropy and orbital moments", "method": {"name": "r²SCAN with spin–orbit coupling, in the projected form, by second variation, summed by tetrahedra, without the spins' canting", "program": "dft", "known_error": "On 20 ferromagnetic metals in our tests, given their measured structures and orders, it had the measured easy direction for 16 and the anisotropy constant within a factor of two for 10, but another order can reverse its sign. r²SCAN has no unique form for spins that can tilt. On 60 random magnets with small cells, in the DFT code but with smearing, older PAW data and coarser k-meshes, the spin–orbit part in its multicollinear form, which we trust less, differed from the projected form's by a median of 21%, and had the other sign for 6."}, "notes": ["The anisotropy is for 0 K, and includes the dipolar energy. We haven't tested the orbital moments against measurements.", "The remaining notes are on the crystal's structure and ground state.", "r²SCAN puts the magnetic metals Cr, Fe and Co too low in energy beside many of their compounds, so one that has been made can seem unstable, most of all where that element is among its competing phases.", "r²SCAN can give a metal moments that are too large, or that the real one lacks, and can choose the wrong order."], "values": {"anisotropy_constant_MJ_per_m3": -0.6, "anisotropy_energy_meV_per_magnetic_atom": -0.23, "easy_plane_at_right_angles_to": "c", "direction_is_clear_of_the_k_point_error": true, "orbital_moments_μB": {"spins along c": {"Fe": 0.055, "Rh": 0.014}, "spins along a": {"Fe": 0.049, "Rh": 0.005}}}, "structure": {"cell": {"a": 4.443, "c": 6.184}, "sites": [["Zr", "1a", 0, 0, 0], ["Zr", "1c", 0.5, 0.5, 0.5], ["Fe", "2g", 0, 0.5, 0.2523], ["Rh", "2g", 0, 0.5, 0.742], ["Ga", "1b", 0.5, 0.5, 0], ["Al", "1d", 0, 0, 0.5]], "relaxed_in": "r²SCAN", "starting_structure": "a calculated one from the Open Quantum Materials Database"}, "ground_state": {"method": "r²SCAN", "program": "dft", "energy_above_hull_meV_per_atom": 137, "magnetic_order": "antiferromagnetic"}, "notes_on_the_results": {"notes": ["In the calculated order, spins are opposed in all of the Fe–Fe pairs at 4.39 Å and in half at 4.44 Å. The real crystal's pattern can be another.", "Spin–orbit coupling is added to the collinear state by second variation. In r²SCAN the spin moments within atomic spheres are Fe ±2.50, Rh ±0.14 μB.", "The spins lie in the plane at right angles to c. Along c they cost 0.230 meV per magnetic atom more, so K = −0.60 MJ/m³, to within about 0.02 from the k-points and how they are summed.", "In meV per magnetic atom, the energy along a less that along c is made of −0.213 from spin–orbit coupling in second variation with smearing, +0.001 from removing the smearing and −0.018 from the dipolar fields between the atoms (without a sample's shape). Half the change in each element's spin–orbit energy is Zr −0.093, Fe +0.028, Rh −0.171, Ga +0.032, Al +0.003. That splits what two elements cause together equally between them, and would add up to the first part if second order were exact.", "Orbital moments are means over a site's atoms, projected on orthogonalised (Löwdin) atomic orbitals, in second variation, and positive where parallel to the atom's spin.", "The dipolar part is summed over the spin density of the run without spin–orbit coupling. It leaves out each atom's field on itself, taking an atom to be all the points that lie nearest to it. With touching spheres as the atoms, it would be −0.017 meV per magnetic atom, in place of −0.018.", "In its projected form, r²SCAN sees the spin density only along the direction that is being tested, so a tilt of the spins away from that direction has no exchange field. Symmetry lets the spins cant when they lie along some of these directions. The projected form leaves out the energy of that canting, which can exceed the whole anisotropy, and reverse its sign.", "The finest k-mesh has 11,664 points. The directions' energies are summed on it by tetrahedra, which have no smearing but converge more slowly with the k-mesh. The density, the spin and orbital moments and the elements' shares have a Gaussian smearing of 0.1 eV. The PAW data and the cutoff, of 561 eV, are the defaults of the DFT code."]}, "run_times": {"this_property": ["r²SCAN single point (8 atoms, 432 k-points, spin-polarised): 28 s on 8 vCPUs (Intel Xeon).", "NumPy and SciPy, dipolar sum over the spin density: 2 s on 8 vCPUs (Intel Xeon).", "r²SCAN single point with force-theorem magnetic anisotropy, continued from the converged state, 2 runs (8 atoms, 432 k-points, spin-polarised): 4.4 min (3,456-point k-mesh for the non-self-consistent bands) and 8.5 min (11,664-point k-mesh for the non-self-consistent bands) on 8 vCPUs (Intel Xeon).", "Together these used 1.8 vCPU-hours."]}}